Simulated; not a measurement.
{"material": "amorphous Zn₆₈W₂₀Ge₁₂ oxide", "nominal_atomic_percent": {"Ge": 4.76, "O": 60.32, "W": 7.94, "Zn": 26.98}, "how_its_cells_were_made": "The learned potential PET-MAD-S 1.6 cooled 6 melts of about 101 atoms (starting temperature 2500 to 4000 K) at 55 to 87 K/ps, with its pressure corrected to DFT's, to 45% of their starting temperature, and then to 300 K in a few ps. VASP, in r²SCAN+rVV10 without spin, then relaxed each glass's atoms and volume at 0 K. Springs kept the hot anions from pairing. So fast a quench leaves more disorder than a real glass has, and the composition may really crystallise or unmix.", "cell": "Number 3 of 6. One cell's values scatter about the glass's.", "atoms_in_the_cell": {"Ge": 4, "O": 59, "W": 8, "Zn": 27}, "structure": {"method": "A learned potential's quench, last relaxed in r²SCAN+rVV10 by our DFT code.", "cubic_cell_side_angstrom": 10.976, "positions_angstrom": {"Ge": [[8.5, 7.89, 8.01], [6.74, 0.65, 9.01], [1.24, 5.68, 0.67], [1.12, 8.75, 4.85]], "O": [[2.89, 6.06, 0.2], [4.75, 7.99, 9.9], [8.24, 3.47, 0.83], [3.58, 10.78, 6.4], [8.84, 5.6, 10.18], [1.79, 7.47, 8.37], [2.71, 2.99, 2.93], [6.03, 10.6, 5.3], [1.19, 6.8, 4.99], [7.39, 10.34, 10.03], [8.17, 8.38, 0.76], [4.08, 5.21, 3.05], [7.7, 0.96, 7.54], [10.71, 1.57, 6.47], [7.24, 0.52, 2.19], [9.21, 3.41, 8.82], [6.93, 6.01, 3.6], [9.33, 6.42, 7.42], [2.33, 2.05, 5.71], [5.26, 10.93, 8.47], [4.48, 1.54, 4.05], [2.91, 8.55, 5.08], [1.12, 5.4, 2.44], [6.36, 4.64, 9.83], [1.17, 2.59, 8.61], [3.2, 5.25, 5.94], [9.73, 8.59, 9.15], [4.96, 9.85, 0.96], [9.45, 6.62, 4.79], [10.94, 8.8, 6.2], [6.12, 5.52, 6.79], [8.5, 4.21, 5.93], [0.52, 4.36, 10.84], [4.57, 9.7, 3.54], [1.51, 1.03, 0.03], [6.97, 2.08, 10.01], [3.29, 7.73, 2.48], [5.12, 8.32, 6.59], [8.13, 8.87, 6.65], [7.87, 8.56, 3.37], [10.06, 0.78, 9.55], [10.95, 4.3, 4.83], [0.32, 7.19, 0.42], [4.7, 2.96, 7.39], [5.33, 3.77, 4.86], [10.22, 10.31, 1.24], [6.13, 6.9, 1.19], [1.39, 10.6, 8.36], [5.51, 3.04, 1.91], [0.24, 8.51, 3.29], [1.22, 10.59, 4.77], [2.45, 10.85, 2.35], [7.04, 7.67, 8.89], [9.16, 6.27, 2.05], [9.0, 10.62, 4.54], [0.28, 1.78, 3.18], [0.39, 4.87, 7.23], [4.04, 5.47, 8.56], [2.33, 9.09, 0.42]], "W": [[4.46, 3.38, 3.27], [7.6, 7.09, 2.34], [0.83, 1.03, 9.39], [9.88, 5.32, 5.96], [4.48, 9.54, 5.48], [3.49, 9.44, 1.83], [4.55, 4.72, 7.06], [8.01, 4.03, 10.14]], "Zn": [[2.76, 6.31, 3.96], [4.33, 6.31, 1.44], [10.48, 0.8, 4.67], [6.38, 8.82, 10.93], [7.77, 10.72, 6.07], [0.57, 8.85, 1.38], [10.77, 6.59, 3.24], [4.26, 1.7, 6.05], [5.44, 9.03, 8.4], [0.43, 8.73, 8.09], [5.67, 6.35, 9.49], [0.05, 4.35, 9.06], [9.23, 8.67, 5.04], [1.56, 0.38, 6.52], [9.3, 1.9, 7.67], [1.82, 6.39, 6.84], [5.87, 0.29, 3.41], [0.97, 3.16, 6.34], [8.68, 10.3, 2.58], [6.97, 1.91, 1.0], [9.16, 10.07, 10.58], [2.34, 1.16, 3.89], [0.8, 3.61, 3.13], [6.88, 4.92, 5.1], [0.59, 0.69, 1.68], [2.85, 7.65, 9.92], [9.47, 7.25, 10.85]]}}, "density": {"method": "The volume that VASP's r²SCAN+rVV10 gave after the learned potential's quench.", "known_error": "It was 4% from the measured density (root mean square) in 45 oxide glasses and dense films.", "g_per_cm3": 5.61}, "thermal_conductivity": {"method": "Calculated by the harmonic theory of Allen and Feldman, in r²SCAN+rVV10 without spin, by our plane-wave PAW DFT code. That relaxed the cell's atoms again at its volume, to 0.003 eV/Å, and found its force constants by perturbation theory, at 500 eV and Γ. They were interpolated to 4×4×4 wavevectors, with the long-ranged forces of the Born charges. A mode's diffusivity sums its couplings to the others by the heat flux, and we gave that sum's delta function a Gaussian's standard deviation of 0.96 meV, which is four spacings of the lower half of the modes. The modes have Bose–Einstein statistics, and the structure is frozen at every temperature. Anharmonicity, the long free paths of sound waves, any electrons' heat and a film's interfaces are left out.", "known_error": "It usually reads low, and it failed its check on films. For about 55 bulk oxide glasses at room temperature, it gave a median 0.8 of the measured value, and 0.65 to 1.1 for eight in ten. About a quarter of those were measured as diffusivities, which we multiplied by our own heat capacities. For 19 oxide and nitride films the median was 0.8 too, but that range was 0.5 to 1.6, and it predicted the changes between one laboratory's films no better than assuming none. In–Zn and In–Ga–Zn oxides read 0.45 to 0.75, and no oxide of Hf or Zr could be checked. Other temperatures are nearly unchecked, and the cold values can be much lower still, as Si₃N₄'s was at 100 K.", "at_300_k_w_per_m_k": 0.555, "along_x_y_and_z_at_300_k_w_per_m_k": [0.536, 0.558, 0.571], "by_temperature_w_per_m_k": {"100 K": 0.346, "150 K": 0.433, "200 K": 0.489, "250 K": 0.527, "300 K": 0.555, "400 K": 0.59, "500 K": 0.61, "600 K": 0.623}}, "dielectric_response": {"method": "Perturbation theory in r²SCAN+rVV10 by our DFT code, on a shifted 2×2×2 mesh, with the ions' part from the harmonic modes at Γ. One soft mode can dominate that part in a cell.", "known_error": "These weren't themselves checked against measurements. In 356 oxide cells both constants were a median 2% above those of a method in VASP, whose static constant erred by about 25% against measured oxides. That one was 1.6 to 1.8 times too high for five of nine films with much La or Zr, and only 0.4 to 0.6 of the four highest measured constants, those of Nb₂O₅, SrTa₂O₆, LaLuO₃ and a bismuth borate.", "electronic_dielectric_constant": 3.66, "static_dielectric_constant": 12.4, "mean_born_charges_e": {"Ge": 3.44, "O": -1.91, "W": 4.91, "Zn": 2.21}}, "run_times": ["r²SCAN+rVV10 relaxation, perturbation theory with a field and Allen–Feldman sums in our DFT code (98 atoms): 592 s on 16 vCPUs (AMD EPYC)."]}